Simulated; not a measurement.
{"formula": "Ba3CaRu2O9", "space_group": "P6_3/mmc", "property": "magnetic ordering temperature, exchange couplings and magnons", "method": {"name": "r²SCAN linear response, with a classical Monte Carlo", "program": "The DFT code and UppASD 6.0.2", "known_error": "On insulators it came within a fifth of the measured ordering temperature for 10 of 16 in our first test, but within a quarter for only 3 of 11 in a second, where it gave 0.5 to 5 times the measured one."}, "notes": ["These values belong to the calculated collinear order, which may well not be the real one, and another order would have others.", "The spins are turned slightly, with all the electrons free to relax, and the energy is mapped on E = −Σ J e·e over pairs of unit vectors, so a positive J favours parallel spins.", "The response is on a k-mesh of 50 points, with 312 empty bands and a smearing of 0.05 eV.", "The model leaves out anisotropy, which can hold a collinear order against a small gain.", "The Curie–Weiss temperature is much rougher than an ordering temperature, and can have the wrong sign where couplings compete.", "A coupling's neighbours are the number of such pairs that an atom of its first site has, on average.", "With the same couplings, quantum spins S would have mean-field and Curie–Weiss temperatures (S + 1)/S times as large as these classical ones.", "An element's sites are numbered as they come in the structure.", "The remaining notes are on the crystal's structure and ground state.", "r²SCAN can choose the wrong magnetic order, or give one to a crystal that really has none."], "caution": "Some of these results are doubtful; see the notes after them.", "structure": {"cell": {"a": 5.906, "c": 14.592}, "sites": [["Ba", "2b", 0, 0, 0.25], ["Ba", "4f", "1/3", "2/3", 0.0954], ["Ca", "2a", 0, 0, 0], ["Ru", "4f", "1/3", "2/3", 0.6585], ["O", "6h", 0.5155, 0.031, 0.25], ["O", "12k", 0.1779, 0.3558, 0.5896]], "relaxed_in": "r²SCAN", "starting_structure": "a measured one from the Crystallography Open Database"}, "values": {"neel_temperature_K": null, "mean_field_temperature_K": null, "curie_weiss_temperature_K": -403, "model_keeps_the_order": false, "magnon_bandwidth_meV": null, "mean_spins_with_what_they_induce_μB": {"Ru": 2.76}, "chief_couplings": [{"pair": "Ru–Ru", "distance_Å": 2.67, "neighbours": 1, "spins": "opposed", "J_meV": -61.3}, {"pair": "Ru–Ru", "distance_Å": 5.75, "neighbours": 3, "spins": "opposed", "J_meV": -9.7}, {"pair": "Ru–Ru", "distance_Å": 5.91, "neighbours": 6, "spins": "parallel", "J_meV": -2.4}]}, "measured": ["Measurements find no magnetic order, at 1.6 K, by neutron diffraction, on a polycrystal (with the Ru spins paired in nonmagnetic singlet dimers; Senn et al., Journal of Physics: Condensed Matter, 2013)."], "ground_state": {"method": "r²SCAN", "program": "dft", "energy_above_hull_meV_per_atom": 0, "magnetic_order": "antiferromagnetic"}, "notes_on_the_results": {"notes": ["In this calculation it is an insulator. The moment on O2 (0.18 μB) counts as induced, and not as a spin.", "All of one atom's couplings add up to: Ru +78.2 meV. In such a sum each counts as positive where it favours this order. The model fades them out between 7 and 14 Å, and each sum is of the faded ones, though the chief couplings are given whole. In the model, parallel spins lie 91 meV per spin above this order, with the structure held.", "Cooled in UppASD, the model ends in a spiral or canted state, 0.62 meV per spin below this order. That gain is 1.6% of the cooled state's energy. In that state the Ru–Ru pairs at 5.75 Å that are opposed in this order have a mean cosine of −0.74, and the Ru–Ru pairs at 5.91 Å that are parallel in this order have a mean cosine of +0.33.", "In a classical Monte Carlo (UppASD) the cooled state orders at 42 K, against 307 K in mean field. Since that state isn't the collinear order that was calculated, neither of its temperatures is given as a value. In one direction its order has next to no stiffness, since its layers or chains are hardly coupled or since couplings cancel, and a lone layer or chain of such spins never quite orders. So the Monte Carlo's figure is only an estimate: the temperature at which the order spreads across the finite sample that was simulated, or across one of its layers. Whether and where the real crystal orders would depend on its anisotropy and on quantum fluctuations, which are left out.", "The remaining notes are on the crystal's structure and ground state.", "Without a U, the gap in r²SCAN of a compound with moments on an open d shell can be several times too narrow.", "The ground state leaves out spin–orbit coupling, which is strong on Ru, and can change or remove the moments, and with them the order and any gap."]}, "run_times": {"this_property": ["r²SCAN single point (30 atoms, 50 k-points, spin-polarised, light settings): 36 s on 4 vCPUs (AMD EPYC).", "r²SCAN single point with exchange couplings (30 atoms, 50 k-points, spin-polarised): 4.1 min on 16 vCPUs (AMD EPYC).", "UppASD, classical Heisenberg Monte Carlo temperature scan with the model's ground state (4 spins and 196 couplings per cell, supercells of some thousands of spins): 37 s on 16 vCPUs (Intel Xeon).", "Together these used 77 vCPU-minutes."]}}